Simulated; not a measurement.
{"formula": "MgRuAs", "space_group": "P-62m", "property": "Bader charges", "method": {"name": "r²SCAN, with Bader's analysis of the density", "program": "our DFT code", "known_error": "In our tests on over 100 crystals, our DFT code's and VASP's mean charges of an element differed by 0.01 e in the median, and by about 0.3 e at most, in perchlorates, where our DFT code's match a calculation with all the electrons."}, "notes": ["Sites are numbered by element in the order of the structure's list, and are given only where an element's atoms differ by 0.05 e or more.", "A Bader charge is not an oxidation state: in a salt it's usually smaller, and in an alloy it also counts how the atoms share the space.", "Our own script averages the atoms' charges, and gives any maximum of the density on a bond between two like atoms of a non-metal or metalloid to those atoms.", "Electrons between the atoms, as in an electride, count as an atom's unless the density has a maximum there."], "caution": "The crystal's structure or ground state is in some doubt; see the notes after the results.", "structure": {"cell": {"a": 6.702, "c": 3.605}, "sites": [["Mg", "3f", 0.4017, 0, 0], ["Ru", "3g", 0.749, 0, 0.5], ["As", "1a", 0, 0, 0], ["As", "2d", "1/3", "2/3", 0.5]], "relaxed_in": "r²SCAN", "starting_structure": "a calculated one from the Alexandria database"}, "values": {"mean_charges_e": {"Mg": 1.65, "Ru": -0.6, "As": -1.06}, "charges_of_unlike_sites_e": {"As1": -0.53, "As2": -1.32}, "mean_basin_volumes_Å3": {"Mg": 5.4, "Ru": 19.9, "As": 21.4}}, "ground_state": {"method": "r²SCAN", "program": "our DFT code", "energy_above_hull_meV_per_atom": 81, "magnetic_order": "none"}, "notes_on_the_results": {"notes": ["The remaining notes are on the crystal's structure and ground state.", "Another structure of this formula, one from Alexandria in space group P4/nmm, lies 25 meV per atom below the crystal."]}, "run_times": {"this_property": ["Our DFT code, r²SCAN single point with Bader charges (9 atoms, 896 k-points): 58 s on 4 vCPUs (Intel Xeon)."]}}